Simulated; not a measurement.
{"material": "amorphous SiO₂/largely crystalline HfO₂ with an oxide layer of Zr", "family": "dipole layers between amorphous silica and largely crystalline hafnia", "design": {"dopant": "Zr", "codopant": null, "share": 50}, "added_cations_1e14_per_cm2": {"Zr": 7.26}, "method": "Learned potentials made this structure. NEP89 quenched the two films, and PET-MAD relaxed them, and then, with every mass set to 25 u, melted the middle of the stack at 5000 K, held it at 3200 K for 4.5 ps, cooled it to 1400 K in 9 ps and then to 100 K, and relaxed it. r²SCAN at 500 eV (PAW, Γ point, dipole correction) then relaxed it for up to 12 steps, towards 0.12 eV/Å. Atoms tagged 0 stayed where the potentials put them, and those tagged 2 moved as one body. The undoped stacks' and crystalline oxides' values were calculated beforehand in the DFT code, with the same PAW files. A threshold shift is the vacuum step of a blank, which is the same stack with a layer of HfO₂, less this stack's.", "check_against_measurements": "This method missed its check: for six elements, differences between mean shifts were 0.32 V off, where 0.25 was allowed and predicting no change gives 0.44. That supports a large change's direction, and not its size. The other quantities are unchecked. No measured shift was compared for Zr.", "limits": "There is no silicon channel, gate metal or fixed charge, and the layer was put at the interface by hand. The potentials have no explicit long-range electrostatics. PET-MAD's energies favour large dipoles more than r²SCAN's do, so it probably exaggerates differences between layers. The slab's free faces can set its gap. The melt's height is fixed by an assumed volume for each oxide, which the added thickness mostly repeats.", "note": "This is one small glass. Its step scatters from glass to glass by 0.6 to 1.2 V, depending on the layer, so only the mean of many is a prediction. A state's shares are as the DFT code divides it among the atoms, and another division would give other shares.", "zero_of_the_shifts": "The blank only adds HfO₂ to HfO₂, which should shift nothing, yet its vacuum step lies 0.26 ± 0.05 V from that of the stack with no layer, for an unknown cause. So the zero of these shifts is unsure by about that much, and those from the blank were mostly more negative than the measured ones. This layer's mean shift is negative from the blank and positive from the stack with no layer, so the calculation doesn't show which way it moves a threshold.", "threshold_shift_of_all_cells_V": {"mean": -0.075, "standard_error": 0.065, "cells": 125, "mean_from_the_stack_with_no_layer": 0.199}, "r2SCAN": {"vacuum_step_hafnia_less_silica_eV": -1.852, "slab_gap_eV": 4.164, "highest_filled_state_shares": {"O": 0.94, "Si": 0.01, "Hf": 0.01, "Zr": 0.04}, "lowest_empty_state_shares": {"O": 0.4, "Si": 0.0, "Hf": 0.51, "Zr": 0.08}, "threshold_shift_V": 0.332, "largest_force_left_eV_per_angstrom": 0.098, "dopants": {"Zr": {"effective_coordination_number": 5.08, "oxygen_bond_angstrom": 2.079, "share_of_its_oxygens_on_Si": 0.48, "share_of_its_oxygens_on_Hf": 0.34}}, "Si_O_Si_bridges": 41, "oxygens_on_one_Si": 14, "O_O_bonds": 0}, "structure_from_the_learned_potentials": {"cell_angstrom": [10.5, 10.5, 29.0], "elements": "O Si O Si O O O Si O O Si Si O O Si Si O Si O Si O O O O O O Si O O Si Si O Si O O O O O O O O O Si O Si Si Si Si O O O O O O O O Si Si O O O O Si Si O O Si O O O O Si O O Hf O Hf O O O O O O O Hf Hf O Hf O O O O O O O O O O O Hf O Hf O O O Hf Hf O Hf O Hf O O O O Hf O O O O O Hf Hf Hf O Hf O Hf O O O O O Hf Hf O Hf Hf Hf O Hf O Hf O Zr O Zr O O O O Zr O Zr O O O O O O Zr O O Zr Zr O O Zr", "tags": "100110101110011100010110001110011100100000011001011110001000101100111110121121111111111222122111222222212111222122212121222111112221211222211122111111111111111111111111", "positions_angstrom": [[5.467, 4.071, 11.023], [8.084, 5.656, 6.464], [2.458, 1.23, 7.66], [1.623, 2.033, 10.996], [4.294, 6.155, 9.78], [4.621, 7.228, 5.369], [2.496, 1.365, 12.172], [8.967, 0.831, 7.048], [4.829, 2.716, 16.514], [6.042, 8.185, 10.332], [4.776, 5.487, 11.185], [7.81, 8.662, 6.666], [7.625, 8.585, 8.299], [8.202, 6.717, 10.46], [5.106, 3.762, 15.236], [6.665, 9.298, 9.384], [8.011, 5.58, 8.093], [2.859, 3.557, 5.631], [8.404, 7.239, 6.137], [7.0, 7.343, 11.323], [5.014, 1.647, 7.107], [8.771, 0.193, 12.835], [2.378, 2.866, 9.787], [6.356, 9.006, 6.034], [0.539, 3.223, 7.829], [4.599, 8.04, 7.833], [10.01, 4.254, 11.794], [9.42, 4.538, 10.296], [1.76, 2.378, 15.945], [5.016, 5.669, 5.783], [3.93, 6.607, 8.259], [7.458, 10.299, 10.403], [1.249, 7.392, 9.141], [2.888, 7.718, 13.926], [9.648, 1.973, 6.1], [4.716, 5.544, 7.361], [0.967, 0.789, 10.252], [10.43, 6.488, 8.817], [6.643, 5.344, 5.699], [5.637, 10.237, 8.622], [2.336, 6.854, 8.017], [2.965, 3.714, 7.243], [6.07, 1.26, 8.254], [8.96, 3.868, 12.99], [3.885, 0.769, 12.766], [10.417, 3.417, 6.31], [4.815, 8.59, 6.303], [8.487, 9.814, 11.551], [9.85, 0.458, 8.343], [9.786, 9.41, 10.697], [7.398, 2.297, 11.769], [3.469, 5.393, 12.122], [1.742, 7.263, 10.684], [3.967, 4.629, 5.036], [7.546, 1.38, 7.607], [0.984, 8.976, 8.908], [5.97, 2.548, 11.116], [3.644, 0.997, 6.518], [3.87, 9.921, 6.088], [9.304, 4.615, 6.079], [5.939, 6.351, 11.996], [1.226, 3.705, 5.328], [9.025, 5.83, 9.374], [2.236, 3.96, 15.652], [8.76, 9.914, 6.261], [3.258, 1.998, 5.272], [0.119, 10.168, 9.514], [4.965, 1.727, 12.08], [5.923, 2.153, 9.552], [0.547, 3.013, 11.67], [4.343, 9.731, 12.56], [2.073, 2.758, 8.195], [1.663, 5.304, 19.891], [3.227, 9.182, 22.142], [8.459, 3.922, 18.509], [8.372, 7.782, 20.112], [1.474, 8.068, 22.427], [3.12, 7.894, 18.277], [1.445, 7.832, 20.31], [8.175, 8.353, 16.476], [8.51, 10.478, 20.062], [8.424, 5.317, 19.997], [1.428, 2.543, 20.295], [3.355, 10.42, 18.308], [3.24, 1.155, 19.914], [3.184, 6.645, 19.86], [6.838, 2.452, 18.376], [10.225, 0.155, 23.53], [8.474, 4.253, 23.956], [4.973, 4.252, 23.964], [4.986, 7.795, 20.253], [8.476, 1.447, 23.905], [1.477, 9.507, 23.954], [6.744, 10.15, 18.266], [6.469, 7.53, 18.116], [2.535, 4.598, 17.127], [10.224, 9.183, 22.141], [8.473, 9.505, 23.956], [4.974, 6.695, 23.907], [3.226, 5.402, 23.532], [10.222, 1.405, 21.946], [3.227, 0.152, 23.533], [1.472, 6.696, 23.899], [6.828, 0.248, 14.545], [1.471, 1.448, 23.903], [10.141, 1.167, 19.816], [10.25, 6.463, 19.789], [4.507, 9.613, 16.366], [6.725, 0.153, 23.532], [3.227, 3.933, 22.141], [8.473, 2.817, 22.43], [8.576, 2.571, 20.253], [6.721, 3.934, 22.143], [3.226, 1.406, 21.95], [4.975, 9.504, 23.96], [1.41, 3.78, 18.605], [6.719, 6.656, 21.95], [9.988, 10.401, 18.045], [6.722, 9.184, 22.14], [10.253, 2.443, 18.126], [10.224, 6.655, 21.946], [8.473, 8.068, 22.43], [6.723, 5.402, 23.534], [1.449, 9.193, 18.362], [4.638, 5.26, 19.577], [8.453, 8.993, 18.4], [9.266, 2.497, 15.172], [4.983, 9.109, 18.444], [1.477, 4.254, 23.956], [3.226, 6.656, 21.949], [4.978, 1.446, 23.909], [4.991, 2.548, 20.243], [8.476, 6.694, 23.9], [5.105, 3.563, 18.441], [6.608, 6.365, 19.774], [10.226, 3.931, 22.141], [4.975, 8.066, 22.431], [1.476, 2.817, 22.429], [10.226, 5.402, 23.529], [10.338, 7.863, 18.321], [6.784, 1.053, 19.839], [9.571, 10.233, 15.278], [4.974, 2.816, 22.433], [6.723, 1.408, 21.949], [4.442, 8.905, 14.413], [8.481, 6.419, 14.626], [7.983, 9.201, 14.575], [5.009, 10.493, 20.06], [3.184, 2.458, 18.386], [10.267, 4.962, 18.387], [3.739, 0.703, 14.421], [10.427, 1.108, 16.286], [5.572, 5.209, 15.786], [7.132, 6.449, 16.134], [8.426, 4.748, 16.538], [1.617, 10.367, 16.587], [7.791, 8.449, 12.306], [0.997, 4.763, 15.002], [6.166, 7.93, 14.768], [3.552, 3.927, 14.688], [3.398, 0.948, 16.437], [0.264, 5.543, 12.473], [1.406, 0.027, 19.872], [9.499, 4.687, 14.8], [7.772, 1.932, 13.714], [6.667, 4.942, 18.28], [6.246, 3.124, 14.303], [2.01, 6.586, 12.521]]}, "structure_after_r2SCAN": {"cell_angstrom": [10.5, 10.5, 29.0], "elements": "O Si O Si O O O Si O O Si Si O O Si Si O Si O Si O O O O O O Si O O Si Si O Si O O O O O O O O O Si O Si Si Si Si O O O O O O O O Si Si O O O O Si Si O O Si O O O O Si O O Hf O Hf O O O O O O O Hf Hf O Hf O O O O O O O O O O O Hf O Hf O O O Hf Hf O Hf O Hf O O O O Hf O O O O O Hf Hf Hf O Hf O Hf O O O O O Hf Hf O Hf Hf Hf O Hf O Hf O Zr O Zr O O O O Zr O Zr O O O O O O Zr O O Zr Zr O O Zr", "tags": "100110101110011100010110001110011100100000011001011110001000101100111110121121111111111222122111222222212111222122212121222111112221211222211122111111111111111111111111", "positions_angstrom": [[5.434, 4.133, 10.975], [8.084, 5.656, 6.464], [2.458, 1.23, 7.66], [1.559, 2.095, 10.962], [4.306, 6.212, 9.78], [4.621, 7.228, 5.369], [2.452, 1.517, 12.158], [8.967, 0.831, 7.048], [4.686, 2.875, 16.324], [6.053, 8.203, 10.337], [4.782, 5.556, 11.181], [7.81, 8.662, 6.666], [7.625, 8.585, 8.299], [8.231, 6.744, 10.465], [4.988, 3.926, 15.063], [6.667, 9.305, 9.373], [8.011, 5.58, 8.093], [2.859, 3.557, 5.631], [8.404, 7.239, 6.137], [7.024, 7.368, 11.319], [5.014, 1.647, 7.107], [8.696, 0.292, 12.78], [2.339, 2.933, 9.784], [6.356, 9.006, 6.034], [0.539, 3.223, 7.829], [4.599, 8.04, 7.833], [9.934, 4.288, 11.7], [9.367, 4.51, 10.198], [1.648, 2.605, 15.765], [5.016, 5.669, 5.783], [3.93, 6.607, 8.259], [7.46, 10.334, 10.359], [1.249, 7.393, 9.132], [2.774, 7.814, 13.896], [9.648, 1.973, 6.1], [4.716, 5.544, 7.361], [1.01, 0.802, 10.214], [10.43, 6.488, 8.817], [6.643, 5.344, 5.699], [5.637, 10.237, 8.622], [2.336, 6.854, 8.017], [2.965, 3.714, 7.243], [6.07, 1.26, 8.254], [8.835, 4.017, 12.877], [3.835, 0.881, 12.685], [10.417, 3.417, 6.31], [4.815, 8.59, 6.303], [8.48, 9.874, 11.514], [9.85, 0.458, 8.343], [9.801, 9.467, 10.709], [7.386, 2.377, 11.673], [3.474, 5.493, 12.115], [1.747, 7.27, 10.673], [3.967, 4.629, 5.036], [7.546, 1.38, 7.607], [0.984, 8.976, 8.908], [5.946, 2.621, 11.051], [3.644, 0.997, 6.518], [3.87, 9.921, 6.088], [9.304, 4.615, 6.079], [5.966, 6.38, 12.0], [1.226, 3.705, 5.328], [9.018, 5.852, 9.352], [2.135, 4.175, 15.478], [8.76, 9.914, 6.261], [3.258, 1.998, 5.272], [0.138, 10.184, 9.504], [4.958, 1.787, 12.016], [5.876, 2.192, 9.51], [0.424, 3.008, 11.635], [4.206, 9.822, 12.471], [2.073, 2.758, 8.195], [1.514, 5.578, 19.675], [3.071, 9.482, 21.936], [8.319, 4.181, 18.325], [8.207, 8.067, 19.924], [1.318, 8.368, 22.222], [2.966, 8.127, 18.075], [1.312, 8.123, 20.11], [8.071, 8.512, 16.356], [8.363, 10.765, 19.888], [8.299, 5.604, 19.799], [1.275, 2.836, 20.098], [3.198, 10.638, 18.16], [3.097, 1.414, 19.724], [3.041, 6.904, 19.658], [6.685, 2.714, 18.163], [10.069, 0.455, 23.325], [8.318, 4.553, 23.751], [4.817, 4.552, 23.758], [4.829, 8.069, 20.066], [8.32, 1.747, 23.7], [1.321, 9.807, 23.749], [6.611, 10.392, 18.095], [6.28, 7.754, 17.922], [2.454, 4.826, 16.945], [10.068, 9.482, 21.936], [8.317, 9.804, 23.751], [4.818, 6.995, 23.701], [3.07, 5.702, 23.327], [10.066, 1.705, 21.74], [3.071, 0.452, 23.328], [1.316, 6.996, 23.694], [6.73, 0.406, 14.453], [1.315, 1.748, 23.697], [9.996, 1.439, 19.628], [10.118, 6.711, 19.59], [4.388, 9.806, 16.251], [6.569, 0.453, 23.327], [3.071, 4.233, 21.936], [8.317, 3.117, 22.225], [8.431, 2.859, 20.048], [6.565, 4.234, 21.937], [3.07, 1.706, 21.745], [4.819, 9.803, 23.754], [1.27, 4.033, 18.401], [6.563, 6.956, 21.745], [9.858, 10.654, 17.887], [6.566, 9.484, 21.935], [10.135, 2.695, 17.928], [10.068, 6.955, 21.741], [8.317, 8.368, 22.225], [6.567, 5.702, 23.329], [1.313, 9.434, 18.198], [4.484, 5.529, 19.357], [8.332, 9.26, 18.23], [9.152, 2.703, 15.039], [4.852, 9.349, 18.273], [1.321, 4.554, 23.751], [3.07, 6.956, 21.743], [4.822, 1.746, 23.703], [4.843, 2.841, 20.03], [8.32, 6.994, 23.695], [4.956, 3.836, 18.215], [6.462, 6.632, 19.586], [10.07, 4.231, 21.936], [4.819, 8.366, 22.226], [1.32, 3.117, 22.223], [10.07, 5.702, 23.324], [10.202, 8.109, 18.146], [6.632, 1.326, 19.637], [9.45, 10.423, 15.184], [4.818, 3.115, 22.228], [6.567, 1.708, 21.743], [4.304, 9.027, 14.331], [8.362, 6.628, 14.475], [7.885, 9.356, 14.468], [4.87, 10.775, 19.875], [3.032, 2.685, 18.186], [10.13, 5.214, 18.185], [3.686, 0.84, 14.327], [10.315, 1.332, 16.117], [5.432, 5.345, 15.7], [6.986, 6.638, 16.002], [8.285, 4.947, 16.352], [1.491, 10.577, 16.406], [7.794, 8.51, 12.274], [0.909, 5.007, 14.833], [6.046, 8.083, 14.667], [3.442, 4.121, 14.505], [3.268, 1.147, 16.296], [0.194, 5.586, 12.336], [1.254, 0.31, 19.693], [9.383, 4.912, 14.626], [7.679, 2.065, 13.625], [6.543, 5.195, 18.124], [6.144, 3.309, 14.141], [1.956, 6.604, 12.51]]}, "run_times": ["melt and quench of 2 cells with the learned potential PET-MAD, 64 runs (168 atoms): 2,068 to 5,684 s each on 4 vCPUs (AMD EPYC, Intel Xeon).", "r²SCAN relaxation, 127 runs (168 atoms): 86 to 1,013 s each on 16 vCPUs (AMD EPYC, Intel Xeon).", "HSE06 single point, 4 runs (168 atoms): 453 to 601 s each on 16 vCPUs (AMD EPYC)."]}